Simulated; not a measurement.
{"step": "SiFCH3* → CH3* + SiF*", "face": "δ-Ni₂Si(100)", "about": "Part of a network of reactions for the thermal atomic layer deposition of Ni2Si on itself. The slab was cut from the crystal at rev-vdW-DF2's lattice (a = 5.016, b = 3.715, c = 7.040 Å), and is 6.9 Å thick, with its lowest 44% of atoms held and Ni outermost. In rev-vdW-DF2 it had the lowest surface energy, by only 1 to 3%, of 57 endings of 9 low-index faces that aren't polar, each in its smallest cell, at chemical potentials midway between those of the film's equilibria with its two neighbouring solids. In rev-vdW-DF2's tests of this slab with Cl, CO and an adatom, a finer k-mesh than the energies' moved an energy of adsorption by up to 0.007 eV (0.5%), a wider cell (where the site was the same) by 0.009 eV (0.7%), and more held layers by 0.07 eV (5.0%), where the percentages are of those energies' mean size. The film is taken to be this form of the crystal, though it may grow in another, or be amorphous.", "method": "Plane-wave PAW DFT in our DFT code. rev-vdW-DF2 made the structures and vibrations, from starts that learned potentials proposed, and r²SCAN+rVV10, optB88-vdW and RPBE are single points on those structures. optB88-vdW is close kin to rev-vdW-DF2, so their agreement shows little, and RPBE has no dispersion, so it binds large fragments too weakly. A star marks what is adsorbed. Each fragment is alone in its cell on a clean face, where a film that grows is crowded and rough. Energies are electronic, with no zero-point energy unless they say so. The slab is Ni48Si24, with its lowest 32 atoms held, in a cell of 1.05 nm² by 22.5 Å, with a dipole correction. Its k-mesh is 2×2 shifted for structures and 3×3 for energies, which are extrapolated from a Gaussian smearing of 0.2 eV. Each energy had a search for lower electronic states. rev-vdW-DF2's also tested for a magnet, and the other methods have spin only where it found one. Wavenumbers are with the slab held still, so by the reduced mass the stretch of a bond to one of its atoms is too low, by up to about half where that atom is much the lighter. Reactants and products are each at their lowest found, and apart, from runs that aren't among those timed here. Atoms count as bonded within 1.22 times the sum of their covalent radii plus 0.1 Å, and hollows of different stacking aren't told apart.", "search": "The learned potential PET-MAD began 18 scans and 40 guesses with the bonds half made, and refined the lowest, which it also tried at 24 other places. Another learned potential climbed from 32 copies of the lowest tops. DFT tried 2 of the lowest paths, and a lower one may exist. Moves between sites and conformers are taken to be faster than the step. One calculator jumped between all these structures, which is the likely cause of any warning on its trajectory's energy.", "known_errors": ["Against 15 barriers of small molecules on Ru, Rh, Ir and NiAl, derived from measurements (three are those of functionals that match molecular beams, one of them RPBE), the mean absolute error was 0.41 eV (46% of the mean size) in rev-vdW-DF2, 0.50 (55%) in r²SCAN+rVV10, 0.35 (39%) in optB88-vdW and 0.16 (18%) in RPBE. On average rev-vdW-DF2 put the 7 from the gas 0.56 eV (77%) too low, the 5 splittings on the surface 0.29 eV (31%) too low and the 3 recombinations 0.28 eV (22%) too high. In rev-vdW-DF2, 29 differences between them of over 0.2 eV (0.87 on average) were 58% off, and 86% had the right sign. So rev-vdW-DF2 missed our pass mark (0.2 eV and 25%, with differences under 50% off and 85% right in sign). RPBE met it. Trends between faces are barely tested. No measured case had a halogen, a precursor or a large ligand, or was on Mo or a silicide.", "A random 162 steps were searched again on PET-MAD alone, about three times as hard and from another seed. In rev-vdW-DF2 its top was over 0.1 eV lower (about 14% of a typical barrier) in 24, and that much higher in 11. Only 10 of the lower ones were converged saddles that lead to the products, and those were at most 0.5 eV lower.", "As a test of the program alone, VASP made r²SCAN+rVV10 single points on the same structures for 1099 steps of smaller fragments without spin. Its barriers differed from our DFT code's by a mean 0.004 eV (0.6% of their mean size), and by at most 0.03."], "outcome": "The top is a saddle that was converged on DFT's forces, with a negative curvature along its mode. DFT relaxations from its two sides gave the structures before and after it. Those could stop at 0.05 eV/Å, so either may be a shelf and no true minimum.", "top_above_the_reactants_eV": {"rev-vdW-DF2": 0.57, "r²SCAN+rVV10": 0.67, "optB88-vdW": 0.61, "RPBE": 0.58, "range": "0.10 eV, 16% of their mean size (0.10 eV without RPBE)"}, "reaction_energy_eV": {"rev-vdW-DF2": 0.25, "r²SCAN+rVV10": 0.45, "optB88-vdW": 0.22, "RPBE": 0.1, "range": "0.35 eV, 137% of their mean size (0.23 eV without RPBE)", "signs": "agree"}, "rates": {"about": "By transition-state theory, at kT/h over the highest in free energy of the top and the two sides, with no tunnelling, diffusion or count of equivalent paths. Where two fragments meet, a constant is per site, and is to be multiplied by both coverages. The adsorbate's atoms vibrate harmonically on a rigid slab, with imaginary modes and those under 50 cm⁻¹ raised to that, which understates the entropy of what is loosely bound.", "°C": [200, 300, 400], "forward": {"rev-vdW-DF2_zero_point_change_to_the_top_eV": -0.04, "rev-vdW-DF2_prefactor_over_the_top_at_300_°C_per_s": "8.7e+12", "log10_rate_constant_per_s": {"rev-vdW-DF2": [7.2, 8.2, 9.0], "r²SCAN+rVV10": [6.2, 7.4, 8.3], "optB88-vdW": [6.8, 7.9, 8.7], "RPBE": [7.1, 8.2, 8.9], "range": [1.0, 0.8, 0.7], "range_without_RPBE": [1.0, 0.8, 0.7]}}, "backward": {"rev-vdW-DF2_zero_point_change_to_the_top_eV": -0.02, "rev-vdW-DF2_prefactor_over_the_top_at_300_°C_per_s": "6.2e+12", "log10_rate_constant_per_s": {"rev-vdW-DF2": [9.6, 10.2, 10.6], "r²SCAN+rVV10": [10.7, 11.1, 11.4], "optB88-vdW": [8.9, 9.6, 10.1], "RPBE": [7.9, 8.7, 9.4], "range": [2.8, 2.4, 2.0], "range_without_RPBE": [1.8, 1.5, 1.3]}}}, "in_rev-vdW-DF2": {"apart": {"SiFCH3*": "C to 1 Ni; H to 1 Ni; Si to 3 Ni and 1 Si", "CH3*": "C to 1 Ni and 1 Si; H to 1 Ni", "SiF*": "Si to 4 Ni and 1 Si"}, "along_the_path": {"before": {"eV_against_the_top_on_the_structures_mesh": -0.56, "parting_C1–Si5_Å": 1.92, "bonded": "C to 1 Ni; H to 1 Ni; Si to 3 Ni and 1 Si"}, "top": {"eV_against_the_top_on_the_structures_mesh": 0.0, "parting_C1–Si5_Å": 2.57, "bonded": "C to 1 Ni; Si to 3 Ni and 1 Si"}, "after": {"eV_against_the_top_on_the_structures_mesh": -0.02, "parting_C1–Si5_Å": 2.96, "bonded": "C to 2 Ni; H to 1 Ni; Si to 3 Ni and 1 Si"}}, "at_the_top": {"bonds_to_the_slab_Å": {"C1–Ni(s)": [2.03], "Si5–Ni(s)": [2.17, 2.17, 2.55], "Si5–Si(s)": [2.8]}, "own_bonds_Å": {"C1–H2": 1.14, "C1–H3": 1.1, "C1–H4": 1.1, "Si5–F6": 1.61}, "bader_charge_e": 0.25, "bader_charges_e": {"C1": -0.29, "H2": -0.02, "H3": 0.01, "H4": 0.04, "Si5": 1.36, "F6": -0.86}, "work_function_eV": {"clean": 4.95, "with_it": 4.99}, "d_band_centre_of_the_bonded_atoms_when_clean_eV": -1.52, "largest_move_of_a_slab_atom_Å": 0.37, "wavenumbers_cm-1": "82i 57 117 133 179 224 261 332 411 642 740 825 1228 1325 1391 2565 2907 3005", "structure_Å": "C1 0.00 0.00 1.72; H2 0.89 0.67 1.50; H3 -0.59 0.65 2.39; H4 0.39 -0.85 2.30; Si5 -2.49 -0.11 1.12; F6 -2.98 -0.77 2.51; Ni(s) -0.77 -0.96 0.11; Ni(s) -2.78 -0.48 -1.38; Si(s) -1.23 1.23 -0.98; Ni(s) -3.43 1.49 -0.01"}}, "run_times": ["a search for a fragment's poses with the learned potential PET-MAD (78 atoms): 312 s on 16 vCPUs (AMD EPYC).", "a search for a step's saddles with the learned potential PET-MAD (78 atoms): 1,375 s on 16 vCPUs (Intel Xeon).", "rev-vdW-DF2 search for a saddle and its ends in our DFT code, with the learned potential PET-MAD choosing the steps (78 atoms): 413 s on 16 vCPUs (AMD EPYC).", "rev-vdW-DF2 relaxation of a slab in our DFT code (72 atoms): 23 s on 16 vCPUs (AMD EPYC).", "rev-vdW-DF2 single point on a slab in our DFT code, with a search for lower electronic states, 3 runs (72 to 78 atoms): 21 to 224 s each on 16 vCPUs (AMD EPYC).", "r²SCAN+rVV10 single point on a slab in our DFT code, with a search for lower electronic states, 2 runs (72 to 78 atoms): 89 to 135 s each on 16 vCPUs (AMD EPYC).", "optB88-vdW single point on a slab in our DFT code, with a search for lower electronic states, 2 runs (72 to 78 atoms): 32 to 100 s each on 16 vCPUs (AMD EPYC, Intel Xeon).", "RPBE single point on a slab in our DFT code, with a search for lower electronic states, 2 runs (72 to 78 atoms): 26 to 96 s each on 16 vCPUs (AMD EPYC, Intel Xeon).", "searches for saddles and their ends with a learned potential, and not DFT (78 atoms): 11 s on one shared H100.", "rev-vdW-DF2 force constants of an adsorbate by finite differences in our DFT code (78 atoms): 523 s on 16 vCPUs (AMD EPYC)."]}